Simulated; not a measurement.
{"formula": "ZrAl2Ge", "space_group": "I4/mmm", "property": "relaxed structure and formation energy", "method": {"name": "r²SCAN", "program": "dft", "known_error": "On alloys and other crystals with few anions or none in our tests, it missed measured formation enthalpies by 0.05 eV per atom and volumes by 1.5% on average. Its competing phases and elements may have used any of our builds. Put on one zero, their energies agreed within 0.13 meV per atom in nine of ten, but about one magnetic run in fifty ended in another state."}, "notes": ["A learned potential took the relaxation's first steps, and DFT finished it. No distortion of lower symmetry was looked for, except any that an order of spins or orbitals brings, so the crystal may be unstable against one.", "The hull is built from a list of measured and predicted phases of these elements, in the same method. Most of those were relaxed by a learned potential and then loosely by DFT, which in a few left the potential's cell as it was.", "In our tests the cohesive energies of 22 transition metals missed by 0.4 eV per atom on average, and a compound carries its elements' errors in proportion.", "The states at the Fermi level are averaged over about 0.1 eV.", "The formation energy is relative to ω-Zr (lower in r²SCAN than its usual form), fcc Al and diamond Ge.", "Our list of phases has no other structure of this formula, so none was compared."], "structure": {"cell": {"a": 3.885, "c": 9.165}, "sites": [["Zr", "2a", 0, 0, 0], ["Al", "4d", 0, 0.5, 0.25], ["Ge", "2b", 0, 0, 0.5]], "relaxed_in": "r²SCAN", "before_relaxation": {"source": "a calculated one from the Alexandria database", "space_group": "I4/mmm", "cell": {"a": 3.908, "c": 9.209}, "sites": [["Zr", "2a", 0, 0, 0], ["Al", "4d", 0, 0.5, 0.25], ["Ge", "2b", 0, 0, 0.5]]}}, "values": {"formation_energy_eV_per_atom": -0.472, "energy_above_hull_meV_per_atom": 36, "cohesive_energy_eV_per_atom": 4.66, "band_gap_eV": 0.0, "states_at_fermi_level_per_eV_per_atom": 0.4, "unenhanced_sommerfeld_coefficient_mJ_per_K2_per_mol_of_atoms": 0.95, "density_g_per_cm3": 5.23, "volume_Å3_per_atom": 17.29, "magnetic_order": "none", "dimensions_of_bonding": 3, "is_polar": false, "nearest_neighbours_Å": {"Al–Al": 2.75, "Zr–Ge": 2.75}, "neighbours": {"Zr": "4 Ge at 2.75 Å and 8 Al at 3.00 Å [cuboctahedron]", "Al": "4 Al at 2.75 Å, 4 Zr at 3.00 Å and 4 Ge at 3.00 Å [cuboctahedron]", "Ge": "4 Zr at 2.75 Å and 8 Al at 3.00 Å [cuboctahedron]"}, "shortest_distances_of_other_pairs_Å": {"Zr–Zr": 3.89, "Ge–Ge": 3.89}, "lowest_mixture_of_other_formulas": [{"formula": "ZrAl3", "space_group": "I4/mmm", "share_of_atoms": 0.636, "formation_energy_eV_per_atom": -0.525, "structure_is_from": "the Materials Project"}, {"formula": "Zr4AlGe7", "space_group": "I-4m2", "share_of_atoms": 0.273, "formation_energy_eV_per_atom": -0.638, "structure_is_by_analogy": true}, {"formula": "Ge", "share_of_atoms": 0.091}], "energy_above_that_mixture_meV_per_atom": 36}, "notes_on_the_results": {"notes": ["The relaxed crystal is itself among the listed phases, one from Alexandria.", "No lower state came from starting with parallel or opposed spins."]}, "run_times": {"relaxation_and_ground_state": ["The learned potential PET-MAD, first guess at the structure, which DFT may not use (4 atoms): 15 s on 4 vCPUs (Intel Xeon).", "r²SCAN single point, 7 runs: from 6 s (4 atoms, 512 k-points, light settings) to 12 s (8 atoms, 256 k-points, spin-polarised, light settings) on 4 vCPUs (AMD EPYC), summing to 61 s.", "r²SCAN relaxation (4 atoms, 512 k-points, 5 steps): 8 s on 4 vCPUs (AMD EPYC).", "r²SCAN relaxation (4 atoms, 3,200 k-points, 5 steps): 10 s on 16 vCPUs (AMD EPYC).", "r²SCAN single point with band energies (4 atoms, 600 k-points, bands at 284 k-points): 10 s on 4 vCPUs (AMD EPYC).", "Together these used 8.9 vCPU-minutes."]}}